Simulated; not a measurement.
{"formula": "ZnCN3H6I3", "space_group": "P1", "property": "band gap under pressure", "method": {"name": "r²SCAN+rVV10, from cells of slightly less and more volume with the shape and atoms relaxed, at 0 K", "program": "dft", "known_error": "In our tests of r²SCAN on nine mostly stiff crystals without moments, the gap's dE/d ln V was on average 1.0 eV from the measured one and its dE/dP 7 meV per GPa, though a soft crystal's error per GPa can be many times that."}, "notes": ["Its molecules, chains or layers are only weakly bound to one another, so the modulus, and any slope per GPa, is rough.", "The slopes leave out spin–orbit coupling, which can change them.", "The remaining notes are on the crystal's structure and ground state.", "The gap in r²SCAN+rVV10 is typically 20 to 30% too narrow, by our tests.", "With spin–orbit coupling a gap in r²SCAN+rVV10 is usually too narrow, so it needn't be nearer the real one than the gap without."], "caution": "Some of these results are doubtful; see the notes after them.", "structure": {"cell": {"a": 4.183, "b": 7.843, "c": 7.665, "alpha": 81.76, "beta": 93.23, "gamma": 89.77}, "sites": [["Zn", "1a", 0, 0, 0], ["C", "1a", 0.4574, 0.5697, 0.5632], ["N", "1a", 0.3345, 0.5212, 0.7185], ["N", "1a", 0.5244, 0.7341, 0.5116], ["N", "1a", 0.5162, 0.4526, 0.4596], ["H", "1a", 0.4444, 0.8281, 0.5763], ["H", "1a", 0.3097, 0.6036, 0.8069], ["H", "1a", 0.2702, 0.3973, 0.7525], ["H", "1a", 0.6155, 0.7695, 0.3927], ["H", "1a", 0.589, 0.4894, 0.3367], ["H", "1a", 0.4929, 0.3259, 0.5034], ["I", "1a", 0.0223, 0.0804, 0.6635], ["I", "1a", -0.0317, 0.6732, 0.0913], ["I", "1a", 0.5146, 0.1459, 0.1402]], "relaxed_in": "r²SCAN+rVV10", "starting_structure": "a calculated one from the Alexandria database"}, "values": {"gap_slope_with_pressure_meV_per_GPa": 26.9, "gap_slope_with_log_volume_eV": -0.32, "least_direct_gap_slope_with_log_volume_eV": -0.22, "hydrostatic_bulk_modulus_GPa": 11.9}, "ground_state": {"method": "r²SCAN+rVV10", "program": "dft", "energy_above_hull_meV_per_atom": 18, "band_gap_eV": 3.06, "band_gap_with_spin_orbit_eV": 2.93, "magnetic_order": "none"}, "notes_on_the_results": {"notes": ["With 2% less and more volume (steps of 0.02 in ln V), and the shape and atoms relaxed, the pressure changes by +0.25 and −0.23 GPa, which is a bulk modulus of 11.9 GPa. Each 1% of volume changes a by 0.27%, b by 0.26% and c by 0.41%, and the angles too.", "The r²SCAN+rVV10 gap changes by +7 meV when squeezed and by −6 meV when stretched, so dE/d ln V is −0.32 eV and dE/dP is 26.9 meV per GPa.", "The least direct gap changes by +4 meV when squeezed and by −5 meV when stretched, so its dE/d ln V is −0.22 eV and its dE/dP is 18.3 meV per GPa.", "A slope of under 1 eV in the volume is within the method's error, so even its sign is unsure.", "The remaining notes are on the crystal's structure and ground state.", "The crystal's relaxation moved far from the starting structure."]}, "run_times": {"this_property": ["r²SCAN+rVV10 relaxation in a fixed cell, 11 runs (14 atoms, 150 k-points): from 19 s (1 step) to 1.7 min (8 steps) on 16 vCPUs (Intel Xeon), summing to 10 min.", "r²SCAN+rVV10 single point with band energies, 3 runs (14 atoms): from 13 s (48 k-points, bands at 61 k-points) to 22 s (36 k-points, bands at 61 k-points) on 16 vCPUs (Intel Xeon), summing to 48 s.", "Together these used 3.0 vCPU-hours."]}}